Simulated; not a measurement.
{"formula": "Sc3CoRu2Ga3", "space_group": "P-62m", "property": "plasma frequency and Fermi velocity", "method": {"name": "r²SCAN", "program": "The DFT code and BoltzTraP2 26.3.1", "known_error": "In our tests on 28 metals, its plasma frequencies missed the measured ones by 13% in the median and were mostly too high, most of all in the magnets Fe and FeSn, at 1.7 and 2.6 times the measured."}, "notes": ["BoltzTraP2 interpolated the bands from 294 irreducible k-points. The sums over the Fermi surface are at 300 K, without spin–orbit coupling. The plasma frequency is Drude's, unscreened. All electrons are taken to have one mean free path λ, which isn't calculated. Correlations that make electrons heavier are left out.", "These are the figures of the magnetic order that is given, and can change much with that order.", "The remaining notes are on the crystal's structure and ground state.", "r²SCAN puts the magnetic metals Cr, Fe and Co too low in energy beside many of their compounds, so one that has been made can seem unstable, most of all where that element is among its competing phases.", "r²SCAN can give a metal moments that are too large, or that the real one lacks, and can choose the wrong order."], "caution": "The crystal's structure or ground state is in some doubt; see the notes after the results.", "structure": {"cell": {"a": 7.073, "c": 3.336}, "sites": [["Sc", "3f", 0.3933, 0, 0], ["Co", "1a", 0, 0, 0], ["Ru", "2d", "1/3", "2/3", 0.5], ["Ga", "3g", 0.7386, 0, 0.5]], "relaxed_in": "r²SCAN", "starting_structure": "a calculated one from the Alexandria database"}, "values": {"plasma_frequency_eV": 3.41, "rms_fermi_velocity_1e5_m_per_s": 3.28, "resistivity_times_mean_free_path_1e-16_ohm_m2": 15.8, "lowest_plasma_frequency_eV": 2.81, "highest_plasma_frequency_eV": 4.38, "resistivity_times_mean_free_path_along_best_axis_1e-16_ohm_m2": 9.51, "resistivity_times_mean_free_path_along_worst_axis_1e-16_ohm_m2": 23.5, "spin_polarisation_of_current_percent": 12}, "ground_state": {"method": "r²SCAN", "program": "dft", "energy_above_hull_meV_per_atom": 84, "magnetic_order": "ferromagnetic", "kind_of_order_is_decided_in_this_method": false}, "notes_on_the_results": {"notes": ["The plasma frequency is 2.81 eV in the ab plane and 4.38 along c, with a root mean square of 3.41.", "The resistivity times λ is 23.5 × 10⁻¹⁶ Ω m² in the ab plane and 9.51 along c, with a harmonic mean of 15.8.", "The mean plasma frequency is 2.55 eV for the majority spin and 2.27 eV for the minority spin, which add in squares. In these sums the two spins have 0.36 and 0.30 states per eV and atom, with root-mean-square velocities of 3.31 and 3.23 × 10⁵ m/s. With one relaxation time, the current's spin polarisation is 12%, in favour of the majority spin.", "The remaining notes are on the crystal's structure and ground state.", "The magnetic order is undecided, since the lowest states are too close to rank with confidence."]}, "run_times": {"this_property": ["r²SCAN single point with band energies, 5 runs (9 atoms, 720 k-points, spin-polarised): from 20 s (bands at 64 k-points) to 43 s (bands at 320 k-points) on 16 vCPUs (AMD EPYC), summing to 2.6 min.", "BoltzTraP2, band interpolation and Boltzmann transport, 3 runs (9 atoms): from 6 s (10 bands, 64 irreducible k-points) to 8 s (11 bands, 294 irreducible k-points) on 4 vCPUs (AMD EPYC), summing to 20 s.", "Together these used 43 vCPU-minutes."]}}